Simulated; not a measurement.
{"formula": "Ag2GeSiS4", "space_group": "Pmn2_1", "property": "electric field gradients and quadrupole couplings", "method": {"name": "r²SCAN", "program": "dft", "known_error": "In our tests on 74 crystals, 83 quadrupole couplings of various elements lay typically 10% from the measured ones, and within 25% four times in five, though small ones can be far off."}, "notes": ["The gradients are for atoms at rest. Vzz is the tensor's principal value of largest size. A coupling is the size of eQVzz/h, for the isotope's tabulated quadrupole moment Q (Stone, IAEA, INDC(NDS)-0833, 2021). A site's number counts its element's sites in the structure's order.", "The remaining notes are on the crystal's structure and ground state.", "r²SCAN puts Cu's and Ag's filled d levels too high, so such a compound's gap is typically 0.6 to 1.1 eV too narrow, and can close."], "caution": "Some of these results are doubtful; see the notes after them.", "values": {"sites": {"Ag": {"Vzz_1e21_V_per_m2": 4.47, "asymmetry": 0.85}, "Ge": {"Vzz_1e21_V_per_m2": -8.54, "asymmetry": 0.47, "isotope": "73Ge", "quadrupole_coupling_size_MHz": 40.5, "highest_NQR_line_MHz": 6.62}, "Si": {"Vzz_1e21_V_per_m2": -1.61, "asymmetry": 0.99}, "S1": {"Vzz_1e21_V_per_m2": 8.85, "asymmetry": 0.58, "Vzz_axis": "at 25° to its shortest bond (to Si)", "isotope": "33S", "quadrupole_coupling_size_MHz": 14.9, "highest_NQR_line_MHz": 7.84}, "S2": {"Vzz_1e21_V_per_m2": -8.52, "asymmetry": 0.86, "Vzz_axis": "along a", "isotope": "33S", "quadrupole_coupling_size_MHz": 14.3, "highest_NQR_line_MHz": 7.98}, "S3": {"Vzz_1e21_V_per_m2": 10.3, "asymmetry": 0.01, "Vzz_axis": "towards a neighbouring Si", "isotope": "33S", "quadrupole_coupling_size_MHz": 17.3, "highest_NQR_line_MHz": 8.67}}}, "structure": {"cell": {"a": 8.786, "b": 6.511, "c": 6.09}, "sites": [["Ag", "4b", 0.2518, 0.1948, 0], ["Ge", "2a", 0, 0.2856, 0.4673], ["Si", "2a", 0, 0.6555, 0.9978], ["S", "2a", 0, 0.3481, 0.8667], ["S", "2a", 0, 0.6392, 0.3556], ["S", "4b", 0.2039, 0.8063, 0.9109]], "relaxed_in": "r²SCAN", "starting_structure": "a calculated one from the Alexandria database"}, "ground_state": {"method": "r²SCAN", "program": "dft", "energy_above_hull_meV_per_atom": 40, "magnetic_order": "none"}, "notes_on_the_results": {"notes": ["By Löwdin's projections, S1's p orbital along the axis of Vzz holds 1.34 electrons, and the two across it 1.67 each on average; S2's p orbital along the axis of Vzz holds 1.76 electrons, and the two across it 1.45 each on average; S3's p orbital along the axis of Vzz holds 1.34 electrons, and the two across it 1.71 each on average. These counts move charge from anions to cations, so they compare only between sites with like neighbours, and to about 0.03 electron. In our tests such counts followed large changes of a gradient, but not always those of about 10%.", "Where the asymmetry is near 1, Vzz's sign and axis say little."]}, "run_times": {"this_property": ["r²SCAN single point with electric field gradients (16 atoms, 120 k-points): 35 s on 4 vCPUs (AMD EPYC).", "r²SCAN single point (16 atoms, 120 k-points): 44 s on 4 vCPUs (AMD EPYC).", "Together these used 5.3 vCPU-minutes."]}}